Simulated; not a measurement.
{"formula": "ScNiRhSi3", "space_group": "I4/mmm", "property": "relaxed structure and formation energy", "method": {"name": "r²SCAN", "program": "dft", "known_error": "On alloys and other crystals with few anions or none in our tests, it missed measured formation enthalpies by 0.05 eV per atom and volumes by 1.5% on average. Its competing phases and elements may have used any of our builds. Put on one zero, their energies agreed within 0.13 meV per atom in nine of ten, but about one magnetic run in fifty ended in another state."}, "notes": ["A learned potential took the relaxation's first steps, and DFT finished it. No distortion of lower symmetry was looked for, except any that an order of spins or orbitals brings, so the crystal may be unstable against one.", "The hull is built from a list of measured and predicted phases of these elements, in the same method. Most of those were relaxed by a learned potential and then loosely by DFT, which in a few left the potential's cell as it was.", "In our tests the cohesive energies of 22 transition metals missed by 0.4 eV per atom on average, and a compound carries its elements' errors in proportion.", "The states at the Fermi level are averaged over about 0.1 eV.", "A label such as Si1 counts that element's sites, in the structure's order.", "The formation energy is relative to hcp Sc (ferromagnetic in r²SCAN, unlike the real metal; the moments lower that metal by about 40 meV per Sc atom), ferromagnetic fcc Ni, fcc Rh and diamond Si.", "Our list of phases has no other structure of this formula, so none was compared."], "structure": {"cell": {"a": 3.901, "c": 23.408}, "sites": [["Sc", "4e", 0, 0, 0.1453], ["Ni", "4e", 0, 0, 0.4022], ["Rh", "4d", 0, 0.5, 0.25], ["Si", "4e", 0, 0, 0.3071], ["Si", "8g", 0, 0.5, 0.0505]], "relaxed_in": "r²SCAN", "before_relaxation": {"source": "a calculated one, made by putting other elements into a structure from the Materials Project or the Crystallography Open Database and relaxing it with the learned potential PET-OMat", "space_group": "I4/mmm", "cell": {"a": 3.927, "c": 23.462}, "sites": [["Sc", "4e", 0, 0, 0.1457], ["Ni", "4e", 0, 0, 0.4018], ["Rh", "4d", 0, 0.5, 0.25], ["Si", "4e", 0, 0, 0.3071], ["Si", "8g", 0, 0.5, 0.0504]]}}, "values": {"formation_energy_eV_per_atom": -0.794, "energy_above_hull_meV_per_atom": 11, "cohesive_energy_eV_per_atom": 5.48, "band_gap_eV": 0.0, "states_at_fermi_level_per_eV_per_atom": 0.34, "unenhanced_sommerfeld_coefficient_mJ_per_K2_per_mol_of_atoms": 0.79, "density_g_per_cm3": 5.42, "volume_Å3_per_atom": 14.85, "magnetic_order": "none", "dimensions_of_bonding": 3, "is_polar": false, "nearest_neighbours_Å": {"Ni–Si": 2.23, "Rh–Si": 2.36, "Sc–Si": 2.95}, "neighbours": {"Sc": "8 Si (4 at 2.95 and 4 at 2.98 Å), 4 Ni at 2.97 Å and 4 Rh at 3.13 Å", "Ni": "5 Si (1 at 2.23 and 4 at 2.24 Å) and 4 Sc at 2.97 Å", "Rh": "4 Si at 2.36 Å, 4 Rh at 2.76 Å and 4 Sc at 3.13 Å [distorted cuboctahedron]", "Si1": "1 Ni at 2.23 Å, 4 Rh at 2.36 Å and 4 Sc at 2.98 Å", "Si2": "2 Ni at 2.24 Å, 1 Si at 2.36 Å and 2 Sc at 2.95 Å [4 more Si at 2.76 Å]"}, "shortest_distances_of_other_pairs_Å": {"Sc–Sc": 3.9, "Ni–Ni": 3.9}, "lowest_mixture_of_other_formulas": [{"formula": "Sc2Ni3Si5", "space_group": "Ibam", "share_of_atoms": 0.476, "formation_energy_eV_per_atom": -0.729, "structure_is_by_analogy": true}, {"formula": "ScRh2Si2", "space_group": "I4/mmm", "share_of_atoms": 0.238, "formation_energy_eV_per_atom": -1.088, "structure_is_by_analogy": true}, {"formula": "Rh3Si4", "space_group": "Pnma", "share_of_atoms": 0.167, "formation_energy_eV_per_atom": -0.739, "structure_is_from": "the Materials Project"}, {"formula": "ScNiSi3", "space_group": "Cmmm", "share_of_atoms": 0.119, "formation_energy_eV_per_atom": -0.639, "structure_is_from": "the Materials Project"}], "energy_above_that_mixture_meV_per_atom": 11}, "notes_on_the_results": {"notes": ["No lower state came from starting with parallel or opposed spins."]}, "run_times": {"relaxation_and_ground_state": ["r²SCAN single point, 8 runs (12 atoms): from 9 s (49 k-points, spin-polarised) to 23 s (675 k-points) on 4 vCPUs (AMD EPYC), summing to 2.1 min.", "r²SCAN single point, 4 runs (24 atoms, 100 k-points, spin-polarised, light settings): 9 to 24 s each on 16 vCPUs (AMD EPYC), summing to 60 s.", "r²SCAN relaxation (12 atoms, 200 k-points, 5 steps): 10 s on 16 vCPUs (AMD EPYC).", "r²SCAN single point with band energies (12 atoms, 256 k-points, bands at 119 k-points): 9 s on 16 vCPUs (AMD EPYC).", "Together these used 29 vCPU-minutes."]}}